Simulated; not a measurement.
{"formula": "Ti2Pd9Cu", "space_group": "P4/mmm", "property": "optical response and colour of a metal", "method": {"name": "r²SCAN", "program": "dft", "known_error": "In our tests on 21 metals, its reflectance near 633 nm missed the measured one by 4 percentage points in the median, but by 19 to 28 in copper, TiN and AuAl₂, and in an earlier test by 38 in VN."}, "notes": ["The spectrum is that of independent particles, without local fields or spin–orbit coupling. The free electrons' damping isn't calculated, but taken as 0.1 eV. The transitions between bands are smeared by 0.1 eV, and their lifetimes, which would smooth peaks and dips, are left out.", "A reflectance is a flat surface's at normal incidence, and the colour is that of its mirror reflection in daylight. They and ε are means over polarisations. The film is free-standing and has that mean ε, and the sunlight is AM1.5G. The sphere is far smaller than the wavelength, and a value for a range is a mean over photon energy.", "The lowest plasmon is taken as the first energy at which ε₁ rises through zero with an ε₂ under 2, or under 5 if that zero is sharp. The strongest peak of energy loss can lie far higher. Over 8 eV ε₁ often grazes zero, so the plasmon can be many eV wide, and another zero could have counted. Its energy hasn't been tested against measurement."], "values": {"unscreened_plasma_energy_of_free_electrons_eV": 3.78, "least_unscreened_plasma_energy_over_polarisations_eV": 2.56, "polarisation_of_plasmon_and_onset": "across c", "lowest_plasmon_eV": 8.7, "interband_onset_eV": null, "reflectance_percent": {"450 nm": 64, "550 nm": 65, "633 nm": 65, "650 nm": 66}, "permittivity_at_633_nm": {"ε1": -4.7, "ε2": 37}, "interband_ε2": {"0.5 eV": 42, "0.75 eV": 33, "1 eV": 27, "1.25 eV": 38, "1.5 eV": 50, "2 eV": 36, "3 eV": 21, "5 eV": 5.9}, "plasmonic_quality_−ε1/ε2_at_633_nm": 0.13, "colour_CIELAB": {"L*": 84, "a*": 1, "b*": 0, "C*": 1}, "sunlight_absorbed_by_an_opaque_piece_percent": 36, "daylight_through_a_10_nm_film_percent": 12, "width_of_hyperbolic_range_eV": 0.0, "absorption_of_a_small_sphere_in_water_um2_per_um3": {"400 to 700 nm": 9.3, "700 to 1350 nm": 2.7}, "mean_interband_ε2_from_800_to_2500_nm": 36}, "structure": {"cell": {"a": 3.889, "c": 11.58}, "sites": [["Ti", "2g", 0, 0, 0.3259], ["Pd", "1c", 0.5, 0.5, 0], ["Pd", "2e", 0, 0.5, 0.5], ["Pd", "2h", 0.5, 0.5, 0.3346], ["Pd", "4i", 0, 0.5, 0.1685], ["Cu", "1a", 0, 0, 0]], "relaxed_in": "r²SCAN", "starting_structure": "a calculated one from the Alexandria database"}, "ground_state": {"method": "r²SCAN", "program": "dft", "energy_above_hull_meV_per_atom": 7, "magnetic_order": "none"}, "notes_on_the_results": {"notes": ["The free electrons' plasma energy is 3.78 eV (4.3 across c and 2.6 along c). The plasmon is given for light polarised across c, where the crystal conducts best. That polarisation's ε₁ first rises through zero at 0.78 eV, but with an ε₂ of 19 that is too damped to count as a plasmon. The lowest zero that is sharp, or has little loss, is the plasmon at 8.70 eV.", "Up to 8 eV, the mean ε₂ of the transitions between bands has a local peak of 49 at 1.6 eV. For light polarised across c, the ε₂ of the transitions between bands is already over 1 at 0.3 eV, the lowest energy that is looked at, so no onset is given. A clear window, in which it stays under 1 just above the plasmon, is looked for only where the plasmon lies under 5 eV.", "The absorption of a small sphere of it in water has no strong, clear peak between 0.5 and 5 eV, but rises to 90 μm² per μm³ by 5 eV. The sphere's plasmon needs ε₁ near −3.5 and a small ε₂.", "From 0.34 eV to 0.78 eV, ε₁ is negative for one polarisation and positive for another, and that is the widest of several such stretches. But to count as hyperbolic it has to be larger in size than ε₂ in both, and no such range is 0.05 eV wide. Within that stretch it comes nearest at 0.55 eV, where ε is −46 + 39i across c and 34 + 62i along c."]}, "run_times": {"this_property": ["r²SCAN single point with independent-particle optics (12 atoms, 384 k-points, 192-point k-mesh for the optics, 213 bands, k·p interpolation between the k-points): 3.0 min on 4 vCPUs (AMD EPYC)."]}}